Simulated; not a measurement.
{"material": "amorphous SiO₂/largely crystalline HfO₂ with an oxide layer of 75% Ge and 25% In", "family": "dipole layers between amorphous silica and largely crystalline hafnia", "design": {"dopant": "In", "codopant": "Ge", "share": 75}, "added_cations_1e14_per_cm2": {"Ge": 5.44, "In": 1.81}, "method": "Learned potentials made this structure. NEP89 quenched the two films, and PET-MAD relaxed them, and then, with every mass set to 25 u, melted the middle of the stack at 5000 K, held it at 3200 K for 4.5 ps, cooled it to 1400 K in 9 ps and then to 100 K, and relaxed it. r²SCAN at 500 eV (PAW, Γ point, dipole correction) then relaxed it for up to 12 steps, towards 0.12 eV/Å. Atoms tagged 0 stayed where the potentials put them, and those tagged 2 moved as one body. The undoped stacks' and crystalline oxides' values were calculated beforehand in the DFT code, with the same PAW files. A threshold shift is the vacuum step of a blank, which is the same stack with a layer of HfO₂, less this stack's.", "check_against_measurements": "This method missed its check: for six elements, differences between mean shifts were 0.32 V off, where 0.25 was allowed and predicting no change gives 0.44. That supports a large change's direction, and not its size. The other quantities are unchecked. No measured shift was compared for Ge. No measured shift was compared for In.", "limits": "There is no silicon channel, gate metal or fixed charge, and the layer was put at the interface by hand. The potentials have no explicit long-range electrostatics. PET-MAD's energies favour large dipoles more than r²SCAN's do, so it probably exaggerates differences between layers. The slab's free faces can set its gap. The melt's height is fixed by an assumed volume for each oxide, which the added thickness mostly repeats.", "note": "This is one small glass. Its step scatters from glass to glass by 0.6 to 1.2 V, depending on the layer, so only the mean of many is a prediction. A state's shares are as the DFT code divides it among the atoms, and another division would give other shares.", "zero_of_the_shifts": "The blank only adds HfO₂ to HfO₂, which should shift nothing, yet its vacuum step lies 0.26 ± 0.05 V from that of the stack with no layer, for an unknown cause. So the zero of these shifts is unsure by about that much, and those from the blank were mostly more negative than the measured ones. This layer's mean shift is negative from the blank and positive from the stack with no layer, so the calculation doesn't show which way it moves a threshold.", "threshold_shift_of_all_cells_V": {"mean": -0.107, "standard_error": 0.071, "cells": 124, "mean_from_the_stack_with_no_layer": 0.168}, "r2SCAN": {"vacuum_step_hafnia_less_silica_eV": -0.935, "slab_gap_eV": 3.505, "highest_filled_state_shares": {"Si": 0.0, "O": 0.94, "Hf": 0.04, "Ge": 0.0, "In": 0.01}, "lowest_empty_state_shares": {"Si": 0.04, "O": 0.56, "Hf": 0.02, "Ge": 0.11, "In": 0.27}, "threshold_shift_V": -0.843, "largest_force_left_eV_per_angstrom": 0.482, "dopants": {"Ge": {"effective_coordination_number": 4.07, "oxygen_bond_angstrom": 1.76, "share_of_its_oxygens_on_Si": 0.2, "share_of_its_oxygens_on_Hf": 0.45}, "In": {"effective_coordination_number": 4.53, "oxygen_bond_angstrom": 2.126, "share_of_its_oxygens_on_Si": 0.29, "share_of_its_oxygens_on_Hf": 0.14}}, "Si_O_Si_bridges": 45, "oxygens_on_one_Si": 6, "O_O_bonds": 0}, "structure_from_the_learned_potentials": {"cell_angstrom": [10.5, 10.5, 29.0], "elements": "Si O O Si O O O O O O O O O O Si O O O O Si O Si O Si O O O Si O O Si O Si Si O O O O O Si O O Si Si Si Si Si O O O O O O Si Si O O O Si Si Si Si O O O O O O Si Si O O O O O Hf O O Hf Hf O O O Hf Hf O Hf O Hf O O Hf O O O O O O O O O O Hf Hf O Hf O Hf Hf Hf O O Hf O O O O O O O O Hf O O O O O O Hf O O Hf O Hf Hf O Hf O Hf Hf Hf O O O Ge O O O Ge O Ge O O In O O O O O Ge Ge In O O O Ge O", "tags": "01100000110010110111111101010010011001101110101111100110110000110000011012222112121222122211122222122121112111112111221112112121122211112221212211111111111111111111111", "positions_angstrom": [[5.218, 5.362, 7.913], [2.646, 6.882, 10.074], [8.374, 3.67, 9.121], [4.324, 3.213, 6.024], [1.137, 1.319, 5.84], [6.629, 0.207, 6.042], [0.399, 10.289, 7.994], [4.559, 6.758, 7.354], [3.122, 4.19, 9.68], [1.889, 4.851, 11.824], [2.836, 3.386, 5.382], [2.194, 7.564, 6.57], [1.01, 8.794, 9.974], [7.838, 1.337, 8.16], [2.451, 2.735, 9.18], [8.568, 6.211, 9.663], [4.456, 1.588, 6.153], [8.954, 8.745, 9.713], [6.888, 6.586, 13.504], [9.181, 1.975, 12.106], [5.462, 5.477, 9.463], [3.871, 10.317, 9.176], [8.153, 8.958, 13.956], [6.427, 2.899, 11.764], [0.028, 6.51, 5.422], [9.06, 1.566, 10.528], [10.154, 7.907, 7.575], [2.411, 8.421, 10.768], [5.563, 3.87, 5.148], [4.366, 4.037, 7.447], [0.75, 3.796, 11.159], [4.326, 9.26, 6.202], [7.028, 4.199, 5.85], [9.306, 4.958, 9.031], [2.333, 8.128, 12.344], [3.38, 8.829, 8.566], [7.637, 2.713, 6.058], [3.504, 9.717, 10.659], [5.237, 2.061, 12.464], [1.472, 2.885, 6.119], [4.291, 5.796, 11.679], [8.957, 7.373, 12.076], [8.314, 7.404, 13.584], [0.607, 7.782, 6.252], [2.995, 5.457, 10.709], [0.201, 0.11, 6.373], [8.305, 7.492, 10.583], [6.422, 4.527, 11.673], [10.294, 3.167, 12.279], [7.065, 5.5, 16.109], [9.379, 0.656, 12.993], [1.792, 2.91, 7.71], [9.182, 0.542, 6.061], [5.815, 5.853, 10.988], [7.955, 2.173, 9.499], [9.522, 5.233, 7.471], [6.529, 2.275, 10.26], [3.245, 1.33, 9.138], [10.381, 8.952, 8.807], [7.81, 1.194, 6.558], [5.103, 0.162, 6.594], [3.623, 8.076, 7.141], [0.105, 4.716, 9.982], [6.666, 7.251, 10.887], [5.194, 0.178, 8.202], [0.514, 9.245, 5.538], [6.644, 5.122, 7.145], [0.252, 3.848, 5.646], [9.777, 5.136, 5.884], [8.449, 0.034, 14.207], [1.394, 2.531, 10.394], [8.309, 4.967, 5.162], [10.482, 5.788, 16.774], [5.381, 8.583, 22.027], [5.382, 5.864, 21.843], [1.885, 7.119, 23.424], [1.884, 5.865, 21.843], [7.168, 4.721, 20.16], [8.937, 6.184, 19.736], [5.379, 1.863, 23.416], [7.166, 9.92, 20.175], [3.63, 0.57, 23.781], [3.658, 9.931, 20.176], [7.13, 9.701, 22.313], [0.132, 4.456, 22.33], [1.879, 3.338, 22.034], [3.696, 8.67, 17.944], [7.128, 3.011, 23.85], [8.878, 1.863, 23.419], [8.881, 3.342, 22.038], [0.074, 7.286, 19.78], [3.392, 3.593, 18.624], [1.499, 2.41, 18.818], [7.13, 8.265, 23.847], [1.875, 0.615, 21.83], [8.885, 5.87, 21.849], [8.878, 0.616, 21.83], [1.883, 8.585, 22.026], [3.605, 7.265, 19.748], [0.129, 3.01, 23.852], [5.38, 0.612, 21.829], [4.438, 6.446, 14.524], [3.631, 4.453, 22.323], [2.004, 0.668, 19.692], [10.496, 4.714, 20.102], [5.344, 6.126, 19.676], [3.633, 8.267, 23.845], [1.815, 6.312, 19.707], [7.163, 3.499, 18.463], [0.109, 3.814, 18.107], [7.172, 7.277, 19.962], [3.584, 4.757, 20.258], [5.382, 7.117, 23.426], [0.329, 8.511, 16.052], [5.486, 7.438, 18.06], [6.908, 1.928, 19.671], [7.128, 0.569, 23.786], [3.634, 5.822, 23.798], [3.88, 1.89, 19.508], [8.85, 10.016, 18.133], [5.487, 9.969, 18.121], [3.632, 9.702, 22.309], [5.267, 4.502, 18.369], [1.896, 4.867, 18.277], [7.132, 5.822, 23.803], [2.14, 7.267, 17.742], [8.882, 8.588, 22.035], [0.13, 0.036, 20.167], [8.798, 0.762, 19.67], [5.382, 3.338, 22.031], [0.139, 5.823, 23.806], [1.878, 1.863, 23.417], [1.549, 0.772, 15.71], [5.374, 0.601, 19.751], [7.114, 8.66, 18.475], [4.475, 1.319, 14.992], [0.133, 9.704, 22.311], [0.126, 0.569, 23.786], [8.884, 7.12, 23.431], [0.165, 10.248, 16.787], [7.131, 4.456, 22.328], [1.943, 10.01, 18.102], [3.629, 3.011, 23.847], [0.136, 8.266, 23.845], [5.371, 0.69, 13.616], [5.307, 4.051, 14.556], [3.627, 8.789, 16.053], [9.135, 6.655, 14.764], [6.007, 5.697, 14.729], [8.464, 7.383, 17.67], [8.725, 6.157, 16.446], [7.009, 0.758, 14.229], [9.233, 0.3, 15.562], [2.944, 5.086, 13.935], [9.137, 2.422, 18.576], [7.812, 2.685, 12.558], [8.684, 4.867, 17.991], [4.836, 9.646, 13.187], [2.342, 3.18, 14.05], [1.908, 2.435, 15.551], [1.178, 7.018, 16.298], [3.44, 8.4, 14.073], [1.896, 6.665, 14.761], [3.44, 3.074, 16.558], [0.546, 3.211, 16.286], [5.053, 2.755, 15.759], [6.345, 2.582, 16.864]]}, "structure_after_r2SCAN": {"cell_angstrom": [10.5, 10.5, 29.0], "elements": "Si O O Si O O O O O O O O O O Si O O O O Si O Si O Si O O O Si O O Si O Si Si O O O O O Si O O Si Si Si Si Si O O O O O O Si Si O O O Si Si Si Si O O O O O O Si Si O O O O O Hf O O Hf Hf O O O Hf Hf O Hf O Hf O O Hf O O O O O O O O O O Hf Hf O Hf O Hf Hf Hf O O Hf O O O O O O O O Hf O O O O O O Hf O O Hf O Hf Hf O Hf O Hf Hf Hf O O O Ge O O O Ge O Ge O O In O O O O O Ge Ge In O O O Ge O", "tags": "01100000110010110111111101010010011001101110101111100110110000110000011012222112121222122211122222122121112111112111221112112121122211112221212211111111111111111111111", "positions_angstrom": [[5.218, 5.362, 7.913], [2.683, 6.851, 9.998], [8.213, 3.762, 9.064], [4.324, 3.213, 6.024], [1.137, 1.319, 5.84], [6.629, 0.207, 6.042], [0.399, 10.289, 7.994], [4.559, 6.758, 7.354], [3.194, 4.125, 9.66], [1.839, 4.951, 11.657], [2.836, 3.386, 5.382], [2.194, 7.564, 6.57], [0.996, 8.733, 9.984], [7.838, 1.337, 8.16], [2.45, 2.709, 9.181], [8.614, 6.304, 9.7], [4.456, 1.588, 6.153], [8.932, 8.854, 9.636], [6.711, 6.881, 13.366], [9.097, 2.114, 12.091], [5.415, 5.53, 9.453], [3.872, 10.295, 9.186], [7.718, 9.295, 13.896], [6.409, 3.196, 11.717], [0.028, 6.51, 5.422], [9.003, 1.711, 10.508], [10.154, 7.907, 7.575], [2.422, 8.341, 10.724], [5.563, 3.87, 5.148], [4.366, 4.037, 7.447], [0.727, 3.826, 11.124], [4.326, 9.26, 6.202], [7.028, 4.199, 5.85], [9.226, 4.996, 9.024], [2.371, 8.02, 12.346], [3.38, 8.829, 8.566], [7.637, 2.713, 6.058], [3.508, 9.634, 10.663], [5.066, 2.72, 12.448], [1.472, 2.885, 6.119], [4.304, 5.864, 11.634], [8.813, 7.695, 12.048], [8.079, 7.78, 13.503], [0.607, 7.782, 6.252], [3.052, 5.417, 10.635], [0.201, 0.11, 6.373], [8.255, 7.636, 10.518], [6.607, 4.795, 11.546], [10.306, 3.2, 12.28], [6.681, 6.489, 16.178], [9.1, 0.78, 12.972], [1.792, 2.91, 7.71], [9.182, 0.542, 6.061], [5.81, 6.029, 10.937], [7.873, 2.249, 9.475], [9.522, 5.233, 7.471], [6.467, 2.38, 10.288], [3.212, 1.282, 9.154], [10.381, 8.952, 8.807], [7.81, 1.194, 6.558], [5.103, 0.162, 6.594], [3.623, 8.076, 7.141], [0.012, 4.644, 9.928], [6.605, 7.446, 10.713], [5.194, 0.178, 8.202], [0.514, 9.245, 5.538], [6.644, 5.122, 7.145], [0.252, 3.848, 5.646], [9.777, 5.136, 5.884], [8.017, 0.372, 14.144], [1.4, 2.549, 10.398], [8.309, 4.967, 5.162], [10.093, 7.11, 17.025], [4.994, 9.93, 22.047], [4.995, 7.212, 21.862], [1.497, 8.466, 23.444], [1.496, 7.212, 21.862], [6.748, 6.02, 20.195], [8.599, 7.457, 19.824], [4.992, 3.21, 23.436], [6.781, 11.218, 20.161], [3.242, 1.918, 23.8], [3.277, 11.235, 20.176], [6.743, 11.048, 22.332], [-0.256, 5.803, 22.35], [1.491, 4.686, 22.054], [3.319, 9.938, 18.012], [6.74, 4.358, 23.87], [8.491, 3.211, 23.438], [8.493, 4.689, 22.057], [-0.302, 8.574, 19.782], [3.042, 4.852, 18.633], [1.095, 3.677, 18.821], [6.743, 9.612, 23.866], [1.487, 1.962, 21.849], [8.498, 7.217, 21.868], [8.49, 1.964, 21.849], [1.496, 9.933, 22.046], [3.24, 8.565, 19.824], [-0.259, 4.357, 23.871], [4.992, 1.96, 21.848], [4.218, 7.279, 14.42], [3.243, 5.8, 22.342], [1.6, 1.934, 19.681], [10.146, 6.002, 20.145], [4.973, 7.418, 19.69], [3.245, 9.614, 23.865], [1.464, 7.579, 19.73], [6.743, 4.773, 18.505], [-0.264, 5.094, 18.16], [6.879, 8.571, 19.846], [3.206, 6.056, 20.267], [4.994, 8.464, 23.445], [0.129, 9.647, 15.94], [5.081, 8.708, 18.1], [6.539, 3.247, 19.776], [6.74, 1.916, 23.805], [3.247, 7.169, 23.817], [3.472, 3.183, 19.585], [8.518, 11.292, 18.162], [5.095, 11.25, 18.126], [3.244, 11.049, 22.328], [4.877, 5.802, 18.376], [1.556, 6.116, 18.3], [6.745, 7.169, 23.822], [1.792, 8.518, 17.83], [8.495, 9.935, 22.054], [-0.263, 1.32, 20.208], [8.409, 2.048, 19.693], [4.994, 4.685, 22.051], [-0.248, 7.17, 23.826], [1.49, 3.21, 23.437], [0.866, 2.076, 15.716], [5.002, 1.909, 19.751], [6.734, 9.942, 18.374], [4.21, 2.16, 15.105], [-0.255, 11.051, 22.33], [-0.261, 1.916, 23.806], [8.497, 8.468, 23.451], [-0.302, 11.321, 16.746], [6.743, 5.803, 22.348], [1.526, 11.26, 18.092], [3.241, 4.358, 23.866], [-0.252, 9.614, 23.864], [4.906, 1.437, 13.668], [5.091, 4.776, 14.604], [3.328, 9.89, 16.113], [8.911, 7.194, 14.758], [5.702, 6.412, 14.727], [7.91, 8.79, 17.22], [8.326, 7.268, 16.473], [6.555, 1.041, 14.05], [8.655, 0.866, 15.517], [2.5, 6.236, 13.623], [8.724, 3.72, 18.588], [7.765, 2.899, 12.527], [8.261, 6.188, 18.081], [3.936, 10.638, 13.118], [2.05, 4.335, 14.131], [1.441, 3.695, 15.61], [0.861, 8.159, 16.394], [3.12, 9.155, 14.238], [1.675, 7.677, 14.938], [3.031, 4.052, 16.627], [0.16, 4.616, 16.298], [4.639, 3.644, 15.865], [5.789, 3.59, 17.145]]}, "run_times": ["melt and quench of 2 cells with the learned potential PET-MAD, 64 runs (167 atoms): 2,345 to 8,513 s each on 4 vCPUs (AMD EPYC, Intel Xeon).", "r²SCAN relaxation, 126 runs (167 atoms): 116 to 744 s each on 16 vCPUs (AMD EPYC, Intel Xeon).", "HSE06 single point, 4 runs (167 atoms): 436 to 985 s each on 16 vCPUs (AMD EPYC, Intel Xeon).", "r²SCAN relaxation (167 atoms): 988 s on 16 vCPUs (Intel Xeon)."]}